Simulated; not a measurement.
{"formula": "CoNi2", "space_group": "Pnma", "property": "plasma frequency and Fermi velocity", "method": {"name": "r²SCAN", "program": "The DFT code and BoltzTraP2 26.3.1", "known_error": "In our tests on 28 metals, its plasma frequencies missed the measured ones by 13% in the median and were mostly too high, most of all in the magnets Fe and FeSn, at 1.7 and 2.6 times the measured."}, "notes": ["BoltzTraP2 interpolated the bands from 4883 irreducible k-points. The sums over the Fermi surface are at 300 K, without spin–orbit coupling. The plasma frequency is Drude's, unscreened. All electrons are taken to have one mean free path λ, which isn't calculated. Correlations that make electrons heavier are left out.", "These are the figures of the magnetic order that is given, and can change much with that order.", "The remaining notes are on the crystal's structure and ground state.", "r²SCAN puts the magnetic metals Cr, Fe and Co too low in energy beside many of their compounds, so one that has been made can seem unstable, most of all where that element is among its competing phases.", "r²SCAN can give a metal moments that are too large, or that the real one lacks, and can choose the wrong order."], "structure": {"cell": {"a": 4.941, "b": 3.461, "c": 7.424}, "sites": [["Co", "4c", 0.1178, 0.25, 0.0784], ["Ni", "4c", 0.1205, 0.25, 0.4145], ["Ni", "4c", 0.1338, 0.25, 0.7497]], "relaxed_in": "r²SCAN", "starting_structure": "a calculated one from the Alexandria database"}, "values": {"plasma_frequency_eV": 6.06, "rms_fermi_velocity_1e5_m_per_s": 4.84, "resistivity_times_mean_free_path_1e-16_ohm_m2": 9.63, "lowest_plasma_frequency_eV": 5.9, "highest_plasma_frequency_eV": 6.29, "resistivity_times_mean_free_path_along_best_axis_1e-16_ohm_m2": 8.42, "resistivity_times_mean_free_path_along_worst_axis_1e-16_ohm_m2": 11.5, "spin_polarisation_of_current_percent": 79}, "ground_state": {"method": "r²SCAN", "program": "dft", "energy_above_hull_meV_per_atom": 10, "magnetic_order": "ferromagnetic"}, "notes_on_the_results": {"notes": ["The plasma frequency is 6.29 eV along a, 5.98 along c and 5.90 along b, with a root mean square of 6.06.", "The resistivity times λ is 8.42 × 10⁻¹⁶ Ω m² along a, 9.45 along b and 11.5 along c, with a harmonic mean of 9.63.", "The mean plasma frequency is 5.73 eV for the majority spin and 1.98 eV for the minority spin, which add in squares. In these sums the two spins have 0.14 and 0.50 states per eV and atom, with root-mean-square velocities of 9.86 and 1.78 × 10⁵ m/s. With one relaxation time, the current's spin polarisation is 79%, in favour of the majority spin."]}, "run_times": {"this_property": ["r²SCAN single point with band energies, 31 runs (12 atoms, 700 k-points, spin-polarised): from 20 s (bands at 233 k-points) to 2.1 min (bands at 303 k-points) on 16 vCPUs, summing to 28 min.", "BoltzTraP2, band interpolation and Boltzmann transport, 4 runs (12 atoms, 25 bands): from 54 s (700 irreducible k-points) to 78 s (1,820 irreducible k-points) on 4 vCPUs (Intel Xeon), summing to 4.0 min.", "BoltzTraP2, band interpolation and Boltzmann transport (12 atoms, 25 bands, 4,883 irreducible k-points): 3.0 min on 32 vCPUs (AMD EPYC).", "Together these used 9.2 vCPU-hours."]}}